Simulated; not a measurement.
{"film": "amorphous Sc₂O₃", "guest": "Ti", "charge": "0", "method": "Plane-wave PAW DFT in our DFT code, at Γ, in fixed periodic cells with one added atom of the guest. Many starts were proposed by a learned potential, and r²SCAN found every structure here, with a cutoff of 330 eV, coarse grids and a held total spin. Energies are single points at those structures, with a free spin and the program's search for lower electronic states, in r²SCAN, r²SCAN+rVV10 and PBEsol at 570 eV, and in HSE06 and DD-PBE0 at 510 eV. (The cutoffs are smooth, and the program's warnings quote their upper ends, 10% higher.) Another method may prefer another site, spin or path than r²SCAN's. DD-PBE0 is PBE0 with 1/ε∞ of exact exchange, here 0.23. A full shell with a wide gap was tested for a magnetic state only in r²SCAN. There is no spin–orbit coupling, and no thermal or zero-point term. A cell's highest filled and lowest empty Kohn–Sham levels are given where they lie at the guest, shifted for its images, which can put them outside the gap.", "cells": "The film is modelled by 6 periodic cells, with no surface, which were chosen from 11 for a low energy and a wide gap. First the learned potential PET-MAD-S 1.6 quenched them from the melt at a median rate of about 300 K/ps, with springs to keep hot anions from pairing. r²SCAN, in an earlier build of our DFT code, then aged each by keeping whichever of over 100 local disturbances lowered it, and r²SCAN+rVV10 relaxed it to zero stress. This record uses 1 of them. Cell 1 is left out, as its film partly crystallised during the searches.", "check_against_measurements": "This film and charge haven't been checked. In the method's main check, which it missed, singly charged ions' barriers in SiO₂ and As₂Se₃ were about a quarter too low. Six looser comparisons were from 56% too low to 31% too high, and four disputed or doubtful measurements were missed by factors of 2 to 9.", "known_errors": "Cells' barriers scatter by a median 21% of their mean. A missed chain leaves a barrier too high, and a missed site too low. Searched twice as hard from another seed, 11 barriers under 2.8 eV moved by a mean of 7% (37% at worst). Higher ones are usually too high: 11 moved by a mean of 12% (39% at worst), mostly downwards. The RPA, at r²SCAN's structures, differed from 113 full shells' barriers by a mean of 4%, and VASP's r²SCAN from 14 barriers by 1%. In cells four times as large, 9 barriers at charge +1 moved by a mean of 1.4%, and 3 other saddles weren't found again. Real films have rarer and deeper traps, and other defects, than a few small cells do.", "film_alone": {"atoms_in_a_cell": {"O": 63, "Sc": 42}, "density_g_per_cm3": 3.86, "r²SCAN_permittivity_at_Γ_as_a_median_of_three_cells": {"static": 20.17, "optical": 4.29}, "gap_at_Γ_eV": {"r²SCAN": 4.41, "r²SCAN+rVV10": 4.39, "PBEsol": 3.89, "HSE06": 5.64, "DD-PBE0": 6.2}}, "definitions": "A cell's barrier is the highest top on the lowest chain of hops found that takes the guest from its lowest site to a site at least 10 Å away, and counts from the lowest site. The search, in r²SCAN, pulled the guest from the low sites in many directions, ran elastic bands between some of them, converged the saddles that mattered, and relaxed to both sides of each. The other methods were run only at the first site and r²SCAN's one or two highest tops, so they can miss their own highest. It's that atom's own barrier, with no field and no other defect. The charge is the whole cell's, and the barrier has no correction for its images. The film's strain energy is that of its atoms as they stand, with the guest taken away, over the untouched film. Its lasting change compares the last site with the first, each emptied and relaxed. Two of the film's atoms count as bonded up to 0.33 Å over their covalent radii's sum, unless both are Si, Ge, B or P and they share two or more N, O or C neighbours. A bond is listed as broken or made only if their distance also changes by over 0.5 Å, and a metal's contacts with metals, Si or Ge aren't listed.", "methods_spread_percent_of_r²SCAN's": 11, "rates": {"about": "log₁₀ of the rate a second of such a move, from each method's mean barrier, with an assumed prefactor of 10¹³ a second, no field, and the film and the charge unchanged. An error of 0.2 eV is 1.5 powers of ten at 400 °C.", "100 °C": {"r²SCAN": -37.0, "r²SCAN+rVV10": -37.2, "PBEsol": -32.4, "HSE06": -37.9, "DD-PBE0": -37.8, "r²SCAN's_slowest_and_fastest_cells": [-37.0, -37.0]}, "400 °C": {"r²SCAN": -14.7, "r²SCAN+rVV10": -14.9, "PBEsol": -12.2, "HSE06": -15.2, "DD-PBE0": -15.2, "r²SCAN's_slowest_and_fastest_cells": [-14.7, -14.7]}}, "doubts": ["Some of these results are doubtful; see the notes after them."], "notes_on_the_results": {"doubts": ["At the lowest site in cell 2, in r²SCAN, r²SCAN+rVV10, PBEsol, HSE06 and DD-PBE0, an electron lies in the film, away from the guest.", "The search in cell 2 was still finding lower chains or sites near its end."]}, "run_times": ["further relaxations at one charge, in r²SCAN at the searches' cutoff, in our DFT code (106 atoms): 148 s on one H100.", "a stretch of the search for hops, in r²SCAN at the searches' cutoff, in our DFT code, 6 runs (106 atoms): 98 to 4,237 s each on one H100.", "searches for saddles and their ends with a learned potential, and not DFT, 4 runs (106 atoms): 388 to 497 s each on one shared H100.", "saddles from proposed paths, in r²SCAN at the searches' cutoff, in our DFT code, 2 runs (106 atoms): 277 to 563 s each on one H100.", "relaxations of the film with the guest taken out, in r²SCAN at the searches' cutoff, in our DFT code, 2 runs (105 atoms): 251 to 906 s each on 4 vCPUs (AMD EPYC 9755).", "single points in r²SCAN, with the search for lower states, in our DFT code, 5 runs (105 to 106 atoms): 190 to 1,443 s each on 8 vCPUs (AMD EPYC 9755).", "bands that could complete a lower chain, in r²SCAN at the searches' cutoff, in our DFT code (106 atoms): 88 s on one H100.", "single points in r²SCAN, then r²SCAN+rVV10, then PBEsol, with the search for lower states, in our DFT code, 2 runs (106 atoms): 577 to 603 s each on 8 vCPUs (AMD EPYC 9755).", "single points in HSE06, then DD-PBE0, with the search for lower states, in our DFT code, 2 runs (106 atoms): 43 to 44 s each on one H100."]}